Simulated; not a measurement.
{"formula": "Ti3V3Sn2", "space_group": "Pmm2", "property": "electric field gradients and quadrupole couplings", "method": {"name": "r²SCAN", "program": "dft", "known_error": "In our tests on 74 crystals, none a known magnet or with a U, 83 quadrupole couplings lay typically 10% from the measured ones, but small ones can be far off, and in four salts with nearly degenerate d orbitals Fe's Mössbauer splittings were mostly 1.6 to 3 times too large."}, "notes": ["The gradients are for atoms at rest. Vzz is the tensor's principal value of largest size. A coupling is the size of eQVzz/h, for the isotope's tabulated quadrupole moment Q (Stone, IAEA, INDC(NDS)-0833, 2021). A site's number counts its element's sites in the structure's order.", "Spin–orbit coupling is left out, which can move the gradients at and beside Sn. In our tests it moved some heavy elements' by next to nothing, and Bi's in Bi₂Se₃ by over half.", "The gradients are those of the magnetic state, whose order, uneven filling of the orbitals or slight distortion can give a site a gradient or an asymmetry that the structure's symmetry forbids. Where it makes a site's atoms differ, the largest is given. An NQR line leaves out the hyperfine field of that order, which would split it.", "The remaining notes are on the crystal's structure and ground state.", "r²SCAN can give a metal moments that are too large, or that the real one lacks, and can choose the wrong order.", "r²SCAN's large moments on V made several metals' volumes over 5% too large in our tests."], "caution": "Some of these results are doubtful; see the notes after them.", "values": {"sites": {"Ti1": {"Vzz_1e21_V_per_m2": 0.57, "asymmetry": 0.92, "isotope": "49Ti", "quadrupole_coupling_size_MHz": 3.42, "highest_NQR_line_MHz": 0.666}, "Ti2": {"Vzz_1e21_V_per_m2": 1.05, "asymmetry": 0.71, "isotope": "49Ti", "quadrupole_coupling_size_MHz": 6.25, "highest_NQR_line_MHz": 1.27}, "V1": {"Vzz_1e21_V_per_m2": -1.37, "asymmetry": 0.33, "Vzz_axis": "at 90° to its shortest bond (to Ti)", "isotope": "51V", "quadrupole_coupling_size_MHz": 1.72, "highest_NQR_line_MHz": 0.364}, "V2": {"Vzz_1e21_V_per_m2": -1.17, "asymmetry": 0.19, "Vzz_axis": "at 18° to its shortest bond (to V)", "isotope": "51V", "quadrupole_coupling_size_MHz": 1.47, "highest_NQR_line_MHz": 0.315}, "Sn1": {"Vzz_1e21_V_per_m2": 3.22, "asymmetry": 0.61}, "Sn2": {"Vzz_1e21_V_per_m2": -3.09, "asymmetry": 0.05}}}, "structure": {"cell": {"a": 5.14, "b": 5.111, "c": 5.159}, "sites": [["Ti", "1a", 0, 0, 0], ["Ti", "2h", 0.5, 0.2485, 0.2523], ["V", "1a", 0, 0, 0.5035], ["V", "2f", 0.2475, 0.5, 0.758], ["Sn", "1b", 0, 0.5, 0.2602], ["Sn", "1c", 0.5, 0, 0.7507]], "relaxed_in": "r²SCAN", "starting_structure": "a calculated one from the Open Quantum Materials Database"}, "ground_state": {"method": "r²SCAN", "program": "dft", "energy_above_hull_meV_per_atom": 91, "magnetic_order": "antiferromagnetic"}, "notes_on_the_results": {"notes": ["By Löwdin's projections, V1's d orbitals hold 3.97 electrons, and dxy + dx²−y² − (dxz + dyz)/2 − dz² is +0.01, with z along the axis of Vzz; V2's d orbitals hold 3.96 electrons, and dxy + dx²−y² − (dxz + dyz)/2 − dz² is −0.16, with z along the axis of Vzz. These counts move charge from anions to cations, so they compare only between sites with like neighbours, and to about 0.03 electron. A positive imbalance makes Vzz more positive, but uneven p orbitals, which aren't counted, often outweigh it.", "At Ti1, Ti2, Sn1 and Sn2, a coarser mesh of k-points may change the gradient by up to a quarter, or by 0.04 × 10²¹ V/m² where it is small.", "Where the asymmetry is near 1, Vzz's sign and axis say little.", "The remaining notes are on the crystal's structure and ground state.", "In its magnetic order, a distortion strains the crystal by up to 1.7% and shifts atoms by up to 0.05 Å, which is averaged out in the structure that is given."]}, "run_times": {"this_property": ["r²SCAN single point with electric field gradients, 2 runs (16 atoms, spin-polarised): 1.8 min (800 k-points) and 4.0 min (350 k-points) on 16 vCPUs.", "r²SCAN single point (16 atoms, 350 k-points, spin-polarised): 58 s on 16 vCPUs (AMD EPYC).", "Together these used 1.8 vCPU-hours."]}}